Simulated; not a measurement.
{"formula": "KCaMoCl6", "space_group": "P-31c", "property": "Bader charges", "method": {"name": "r²SCAN+U+rVV10 (U = 2.7 eV on Mo), with Bader's analysis of the density", "program": "our DFT code", "known_error": "In our tests on over 100 crystals, our DFT code's and VASP's mean charges of an element differed by 0.01 e in the median, and by about 0.3 e at most, in perchlorates, where our DFT code's match a calculation with all the electrons."}, "notes": ["A Bader charge is not an oxidation state: in a salt it's usually smaller, and in an alloy it also counts how the atoms share the space.", "Our own script averages the atoms' charges, and gives any maximum of the density on a bond between two like atoms of a non-metal or metalloid to those atoms.", "The remaining notes are on the crystal's structure and ground state.", "r²SCAN+U+rVV10 can choose the wrong magnetic order, or give one to a crystal that really has none."], "caution": "The crystal's structure or ground state is in some doubt; see the notes after the results.", "structure": {"cell": {"a": 6.783, "c": 13.025}, "sites": [["K", "2b", 0, 0, 0], ["Ca", "2c", "1/3", "2/3", 0.25], ["Mo", "2d", "2/3", "1/3", 0.25], ["Cl", "12i", 0.0277, 0.3788, 0.639]], "relaxed_in": "r²SCAN+U+rVV10 (U = 2.7 eV on Mo)", "starting_structure": "a calculated one from the Alexandria database"}, "values": {"mean_charges_e": {"K": 0.87, "Ca": 1.6, "Mo": 1.76, "Cl": -0.71}, "mean_basin_volumes_Å3": {"K": 21.4, "Ca": 13.2, "Mo": 14.1, "Cl": 34.2}}, "ground_state": {"method": "r²SCAN+U+rVV10", "program": "our DFT code", "energy_above_hull_meV_per_atom": 14, "magnetic_order": "ferromagnetic", "kind_of_order_is_decided_in_this_method": false}, "notes_on_the_results": {"notes": ["The basins leave out 2% of the cell, where the density is under 0.001 electrons per bohr³.", "The remaining notes are on the crystal's structure and ground state.", "The magnetic order is undecided, since the lowest states are too close to rank with confidence.", "The gap depends on the order: in r²SCAN+U+rVV10 and on the same k-points, another state, with opposed spins and no net moment, has a gap that is 0.07 eV wider.", "The gap in r²SCAN+U+rVV10 may be too narrow, but a U on Mo or W can also open a gap in a crystal that is really a metal."]}, "run_times": {"this_property": ["Our DFT code, r²SCAN+U+rVV10 single point with Bader charges (18 atoms, 75 k-points, spin-polarised): 31 s on 16 vCPUs (Intel Xeon)."]}}